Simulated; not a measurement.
{"formula": "Rb2Co(H2P2O7)2·2H2O", "space_group": "P-1", "property": "band gap", "method": {"name": "HSE06, without phonons or spin–orbit coupling", "program": "dft", "known_error": "In our tests on 44 magnetic insulators of 3d metals, HSE06 missed the measured gap, mostly an edge of absorption, by 0.7 eV on average, and was usually too wide."}, "notes": ["Excitations within a partly filled d shell can absorb light far below this gap.", "Coordinates of k are in the reciprocal axes of the conventional cell.", "The remaining notes are on the crystal's structure and ground state.", "r²SCAN+U can choose the wrong magnetic order, or give one to a crystal that really has none."], "caution": "The crystal's structure or ground state is in some doubt; see the notes after the results.", "structure": {"cell": {"a": 6.935, "b": 7.41, "c": 7.742, "alpha": 81.1, "beta": 70.73, "gamma": 85.08}, "sites": [["Rb", "2i", 0.4013, 0.7753, 0.2074], ["Co", "1a", 0, 0, 0], ["H", "2i", 0.1217, 0.1856, 0.6477], ["H", "2i", 0.1156, 0.3202, 0.7901], ["H", "2i", 0.2363, 0.4622, 0.041], ["H", "2i", 0.4251, 0.2351, 0.4181], ["P", "2i", 0.1561, 0.2321, 0.2587], ["P", "2i", 0.2602, 0.6932, 0.745], ["O", "2i", 0.0562, 0.2104, 0.7753], ["O", "2i", 0.0856, 0.7339, 0.6463], ["O", "2i", 0.1918, 0.113, 0.1098], ["O", "2i", 0.2356, 0.158, 0.4151], ["O", "2i", 0.2357, 0.4996, 0.8431], ["O", "2i", 0.2465, 0.4247, 0.1709], ["O", "2i", 0.2519, 0.8376, 0.8637], ["O", "2i", 0.4526, 0.707, 0.5687]], "relaxed_in": "r²SCAN+U (U = 2.3 eV on Co)", "starting_structure": "a calculated one from the Materials Project"}, "values": {"band_gap_eV": 5.15, "gap_type": "direct", "valence_top_at": "zone-boundary point k = (0, 0.5, 0.5)", "conduction_bottom_at": "zone-boundary point k = (0, 0.5, 0.5)", "least_direct_gap_eV": 5.15, "sizes_of_the_largest_moments_within_atomic_spheres_μB": {"Co": 2.66}}, "ground_state": {"method": "r²SCAN+U", "program": "dft", "energy_above_hull_meV_per_atom": 0, "band_gap_eV": 4.03, "magnetic_order": "ferromagnetic", "kind_of_order_is_decided_in_this_method": false}, "notes_on_the_results": {"notes": ["Both edges belong to the minority spin.", "The valence bands are as high at the zone-boundary point k = (0.5, 0, 0), to within 0.01 eV.", "The remaining notes are on the crystal's structure and ground state.", "The magnetic order is undecided, since the lowest states are too close to rank with confidence."]}, "run_times": {"this_property": ["HSE06 single point with band energies (31 atoms, 18 k-points, bands at 7 k-points, spin-polarised): 1.8 min on 16 vCPUs (AMD EPYC)."]}}